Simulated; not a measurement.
{"formula": "KIn(TeO3)2", "space_group": "Pnma", "property": "relaxed structure and ground state", "method": {"name": "B3LYP", "program": "dft", "in_general": "The crystal is relaxed with density functional theory in a plane-wave PAW code, using B3LYP, a hybrid functional that was fitted to molecules, with a fifth of exact exchange, with spin. DFT starts from a learned potential's guess (PET-MAD or PET-OMat) where that lies near the starting structure, and from the starting structure too where the guess goes far. A few collinear magnetic orders are tried wherever a moment survives, and the relaxation keeps the starting symmetry unless such an order lowers it. All this is at 0 K, for perfectly ordered crystals, without zero-point energy, spin–orbit coupling, a Hubbard U or long-range dispersion forces. Here r²SCAN relaxes each crystal first and searches its magnetic orders. B3LYP then relaxes it again on a coarser k-mesh, and its energy is corrected to the usual mesh by the change that r²SCAN shows between the two. In HSE06, where we tested it, that leaves an error of about 2 meV per atom in an insulator, and up to 20 in a metal. Where both functionals give a crystal no moments and a gap of over 0.15 eV, and r²SCAN shows that the coarser mesh displaces its structure, that is corrected in the same way."}, "structure": {"cell": {"a": 13.737, "b": 5.887, "c": 8.723}, "sites": [["K", "4c", 0.1182, 0.25, -0.0097], ["In", "4c", 0.398, 0.25, 0.7969], ["Te", "4c", 0.2016, 0.25, 0.5113], ["Te", "4c", 0.4327, 0.25, 0.2097], ["O", "4c", 0.3336, 0.25, 0.5677], ["O", "4c", 0.4798, 0.25, 0.0094], ["O", "8d", -0.0037, 0.5093, 0.7936], ["O", "8d", 0.209, 0.0038, 0.3756]], "relaxed_in": "B3LYP", "starting_structure": "a measured one from the Crystallography Open Database", "before_relaxation": {"space_group": "Pnma", "cell": {"a": 13.304, "b": 5.834, "c": 8.251}, "sites": [["K", "4c", 0.1306, 0.25, 0.005], ["In", "4c", 0.4074, 0.25, 0.7878], ["Te", "4c", 0.1974, 0.25, 0.5109], ["Te", "4c", 0.4248, 0.25, 0.214], ["O", "4c", 0.3361, 0.25, 0.5518], ["O", "4c", 0.4877, 0.25, 0.0118], ["O", "8d", 0.006, 0.5072, 0.8063], ["O", "8d", 0.2014, 0.0056, 0.3662]]}}, "values": {"volume_Å3_per_atom": 17.63, "density_g_per_cm3": 4.76, "formation_energy_eV_per_atom": -1.385, "band_gap_eV": 4.72, "least_direct_gap_eV": 4.72, "magnetic_order": "none"}, "measured": ["Measured at 298 K: a = 13.304 Å, b = 5.834 Å and c = 8.251 Å (Bae et al., Inorganic Chemistry, 2014; COD 4341255). The relaxed volume is 10.2% larger. In the measured cell, the relaxed fractional coordinates put every atom within 0.21 Å of its measured place."], "notes_on_the_results": {"notes": ["Relaxed KIn(TeO₃)₂: space group Pnma, 40 atoms in the primitive cell, 17.63 Å³ per atom, 4.76 g/cm³", "Neighbours: K has 8 O at 2.83 to 3.09 Å. In has 6 O (1 at 2.17, 3 at 2.19 and 2 at 2.21 Å) [InO₆ octahedron, angles 85 to 95°]. Te1 and Te2 have 3 O at 1.86 to 1.88 Å [TeO₃ trigonal pyramid]. O1 and O3 have 1 Te at 1.87 to 1.88 Å, 1 In at 2.19 Å (Te–O–In 129 to 135°) and 2 K at 2.83 to 3.09 Å. O2 has 1 Te at 1.86 Å and 1 In at 2.17 Å (Te–O–In 128°). O4 has 1 Te at 1.87 Å, 1 In at 2.21 Å (Te–O–In 133°) and 1 K at 2.98 Å. The shortest K–In distance is 3.93 Å.", "Formation energy: −1.385 eV per atom, from bcc K (space group Im-3m), tetragonal In (space group I4/mmm), trigonal Te (space group P3_121) and O₂ molecules.", "Magnetism: no moments.", "r²SCAN had relaxed the crystal to 16.28 Å³ per atom.", "Band gap (B3LYP): 4.72 eV, direct, at Γ. On this structure r²SCAN's gap is 3.57 eV, and direct."]}, "run_times": {"this_calculation": ["The learned potential PET-MAD, first guess at the structure, which DFT may not use (40 atoms): 16 s on 4 vCPUs (AMD EPYC).", "r²SCAN single point, 3 runs (40 atoms): from 11 s (18 k-points, spin-polarised) to 11 s (60 k-points) on 16 vCPUs (AMD EPYC), summing to 33 s.", "r²SCAN single point (40 atoms, 6 k-points): 24 s on 4 vCPUs (AMD EPYC).", "r²SCAN relaxation (40 atoms, 18 k-points, 7 steps): 14 s on 16 vCPUs (AMD EPYC).", "B3LYP relaxation (40 atoms, 6 k-points, 8 steps): 2.3 min on 16 vCPUs (AMD EPYC).", "r²SCAN single point with band energies, 2 runs (40 atoms, 12 k-points): 6 s (bands at 7 k-points) and 23 s (bands at 80 k-points) on 16 vCPUs (AMD EPYC).", "B3LYP single point (40 atoms, 8 k-points): 18 s on 16 vCPUs (AMD EPYC).", "Together these used 65 vCPU-minutes."]}}